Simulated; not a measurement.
{"material": "amorphous SiO₂/largely crystalline HfO₂ with an oxide layer of 75% Nb and 25% Ca", "family": "dipole layers between amorphous silica and largely crystalline hafnia", "design": {"dopant": "Ca", "codopant": "Nb", "share": 75}, "added_cations_1e14_per_cm2": {"Ca": 1.81, "Nb": 5.44}, "method": "Learned potentials made this structure. NEP89 quenched the two films, and PET-MAD relaxed them, and then, with every mass set to 25 u, melted the middle of the stack at 5000 K, held it at 3200 K for 4.5 ps, cooled it to 1400 K in 9 ps and then to 100 K, and relaxed it. r²SCAN at 500 eV (PAW, Γ point, dipole correction) then relaxed it for up to 12 steps, towards 0.12 eV/Å. Atoms tagged 0 stayed where the potentials put them, and those tagged 2 moved as one body. The undoped stacks' and crystalline oxides' values were calculated beforehand in the DFT code, with the same PAW files. A threshold shift is the vacuum step of a blank, which is the same stack with a layer of HfO₂, less this stack's.", "check_against_measurements": "This method missed its check: for six elements, differences between mean shifts were 0.32 V off, where 0.25 was allowed and predicting no change gives 0.44. That supports a large change's direction, and not its size. The other quantities are unchecked. No measured shift was compared for Ca. No measured shift was compared for Nb.", "limits": "There is no silicon channel, gate metal or fixed charge, and the layer was put at the interface by hand. The potentials have no explicit long-range electrostatics. PET-MAD's energies favour large dipoles more than r²SCAN's do, so it probably exaggerates differences between layers. The slab's free faces can set its gap. The melt's height is fixed by an assumed volume for each oxide, which the added thickness mostly repeats.", "note": "This is one small glass. Its step scatters from glass to glass by 0.6 to 1.2 V, depending on the layer, so only the mean of many is a prediction. A state's shares are as the DFT code divides it among the atoms, and another division would give other shares.", "zero_of_the_shifts": "The blank only adds HfO₂ to HfO₂, which should shift nothing, yet its vacuum step lies 0.26 ± 0.05 V from that of the stack with no layer, for an unknown cause. So the zero of these shifts is unsure by about that much, and those from the blank were mostly more negative than the measured ones.", "threshold_shift_of_all_cells_V": {"mean": -0.289, "standard_error": 0.073, "cells": 126, "mean_from_the_stack_with_no_layer": -0.029}, "r2SCAN": {"vacuum_step_hafnia_less_silica_eV": -1.575, "slab_gap_eV": 3.041, "highest_filled_state_shares": {"O": 0.94, "Si": 0.04, "Hf": 0.0, "Ca": 0.01, "Nb": 0.0}, "lowest_empty_state_shares": {"O": 0.31, "Si": 0.0, "Hf": 0.03, "Ca": 0.0, "Nb": 0.66}, "threshold_shift_V": -0.428, "largest_force_left_eV_per_angstrom": 0.1, "dopants": {"Ca": {"effective_coordination_number": 4.73, "oxygen_bond_angstrom": 2.336, "share_of_its_oxygens_on_Si": 0.67, "share_of_its_oxygens_on_Hf": 0.22}, "Nb": {"effective_coordination_number": 4.45, "oxygen_bond_angstrom": 1.911, "share_of_its_oxygens_on_Si": 0.32, "share_of_its_oxygens_on_Hf": 0.52}}, "Si_O_Si_bridges": 42, "oxygens_on_one_Si": 12, "O_O_bonds": 0}, "structure_from_the_learned_potentials": {"cell_angstrom": [10.5, 10.5, 30.0], "elements": "O O Si O Si Si Si O O O O Si O O O O O O O Si O Si O Si O Si Si O O Si O Si O O O O O Si O O Si O Si Si O O Si O O O O Si Si O O O Si O Si O O O O O O O O Si O Si Si O Hf O O Hf O Hf O O Hf O Hf O O O O O Hf Hf O O Hf O O O O Hf O O Hf O O O O O O O Hf Hf O O O O Hf O Hf O Hf Hf O O Hf Hf Hf O O Hf O O Hf O Hf O O O O Hf O Hf O O O O Ca O Nb O O O Nb O Nb Nb O O O Nb O O O O O O O O Nb Ca O", "tags": "0111000110110110100101010110110110111100010001011111101100011000100111012211111112222121122112112121121111221221212222211222112122222111221121211111111111111111111111111", "positions_angstrom": [[1.367, 3.552, 9.167], [1.439, 6.102, 12.912], [6.731, 5.09, 9.713], [0.968, 1.378, 10.4], [2.68, 0.043, 7.372], [1.785, 3.06, 7.67], [7.221, 2.867, 6.055], [0.823, 0.058, 14.308], [8.776, 7.988, 10.607], [1.906, 1.447, 7.603], [6.031, 9.184, 14.274], [4.533, 8.5, 14.007], [5.672, 4.278, 8.758], [10.261, 10.454, 16.672], [6.957, 6.68, 15.865], [3.459, 10.0, 8.718], [7.156, 6.642, 18.796], [0.466, 3.497, 6.745], [2.461, 7.602, 8.697], [2.032, 10.472, 13.212], [6.526, 1.433, 5.654], [4.627, 6.766, 11.422], [8.234, 2.994, 7.408], [8.126, 9.429, 10.57], [9.153, 5.465, 6.678], [6.524, 2.775, 14.089], [7.537, 9.162, 13.554], [6.089, 9.77, 6.888], [9.284, 0.083, 10.813], [0.641, 0.868, 17.818], [8.081, 5.749, 8.996], [0.375, 10.392, 10.623], [9.683, 3.222, 11.047], [5.876, 3.805, 6.268], [9.634, 2.013, 15.188], [5.94, 6.228, 10.626], [7.218, 3.935, 10.73], [0.715, 2.965, 10.541], [10.291, 7.312, 7.991], [7.688, 7.738, 7.466], [4.943, 3.433, 7.579], [8.65, 10.103, 14.379], [8.811, 6.591, 7.798], [9.366, 3.856, 6.525], [3.839, 0.305, 6.224], [3.935, 8.118, 10.806], [5.399, 0.698, 6.62], [1.602, 3.74, 11.627], [8.581, 5.121, 12.621], [7.709, 2.612, 12.958], [4.864, 7.261, 12.967], [2.375, 4.962, 12.314], [8.338, 3.699, 11.862], [5.242, 8.067, 8.678], [6.6, 4.363, 14.479], [8.325, 4.099, 21.102], [3.756, 8.474, 9.249], [8.5, 3.417, 5.136], [6.584, 8.789, 8.055], [3.35, 9.546, 13.531], [3.57, 5.538, 11.382], [1.533, 9.385, 7.075], [3.312, 3.668, 7.368], [7.314, 9.8, 9.104], [6.548, 1.889, 15.507], [0.505, 9.265, 9.468], [5.182, 1.82, 7.811], [9.926, 0.403, 15.081], [7.268, 9.61, 12.011], [3.505, 2.612, 13.808], [1.046, 8.33, 8.254], [1.259, 9.852, 11.905], [8.438, 9.615, 23.33], [4.94, 0.551, 24.857], [9.384, 5.02, 15.155], [8.403, 0.092, 19.44], [1.549, 9.375, 21.229], [5.22, 5.558, 18.904], [8.505, 9.372, 21.197], [3.316, 8.802, 19.176], [10.38, 2.642, 20.746], [10.185, 5.483, 23.048], [1.434, 4.364, 23.334], [3.188, 0.227, 23.045], [3.186, 5.475, 23.039], [7.66, 10.335, 17.294], [10.188, 0.232, 23.037], [8.775, 6.764, 20.74], [1.467, 5.407, 18.924], [6.688, 6.951, 24.43], [1.436, 0.549, 24.858], [5.277, 6.836, 20.654], [2.977, 0.172, 20.325], [1.433, 2.991, 24.808], [10.024, 9.214, 19.06], [6.778, 1.476, 18.91], [4.933, 2.993, 24.812], [8.581, 5.175, 19.316], [3.186, 2.949, 22.852], [8.45, 1.581, 20.855], [6.679, 2.779, 20.645], [8.435, 5.803, 24.864], [3.37, 5.553, 19.805], [10.35, 4.178, 19.433], [1.416, 6.893, 20.438], [1.653, 1.67, 20.937], [10.186, 8.206, 22.851], [6.687, 8.204, 22.847], [7.037, 7.82, 20.74], [10.188, 6.953, 24.436], [4.937, 5.802, 24.853], [4.533, 9.413, 21.246], [10.188, 2.956, 22.85], [10.214, 6.517, 18.391], [3.188, 6.948, 24.427], [3.187, 8.2, 22.843], [10.188, 1.699, 24.432], [6.689, 0.232, 23.04], [6.688, 1.697, 24.435], [3.184, 3.306, 20.785], [6.713, 4.166, 19.151], [8.438, 0.55, 24.858], [1.437, 9.614, 23.329], [3.187, 1.698, 24.436], [10.365, 8.137, 20.695], [5.059, 4.056, 21.206], [8.436, 8.245, 24.804], [3.391, 7.619, 20.828], [4.936, 8.243, 24.801], [8.439, 2.991, 24.806], [4.936, 4.36, 23.333], [6.688, 5.479, 23.042], [8.437, 4.366, 23.336], [1.83, 9.147, 16.776], [4.346, 1.664, 20.464], [8.732, 8.152, 16.862], [1.439, 8.243, 24.802], [4.938, 9.614, 23.329], [4.41, 1.68, 17.69], [6.786, 8.212, 17.389], [1.439, 5.802, 24.859], [4.985, 7.147, 17.719], [6.682, 2.953, 22.855], [2.332, 3.419, 18.909], [2.159, 6.1, 15.162], [3.085, 4.188, 13.594], [7.822, 5.826, 14.525], [10.036, 1.366, 18.933], [8.136, 7.613, 13.616], [3.88, 7.825, 15.335], [0.025, 8.036, 17.118], [2.626, 1.488, 13.025], [10.122, 3.592, 16.289], [3.152, 2.93, 17.231], [2.002, 0.479, 18.563], [4.244, 4.416, 17.374], [1.206, 4.6, 16.725], [6.152, 0.903, 17.134], [6.867, 9.124, 19.276], [5.075, 2.429, 13.437], [3.252, 2.463, 15.381], [5.193, 9.693, 17.003], [1.055, 2.182, 16.937], [0.348, 7.359, 15.504], [2.277, 6.831, 17.556], [8.838, 3.877, 17.484], [3.393, 8.385, 17.267], [9.9, 6.939, 12.137], [1.401, 4.19, 21.299]]}, "structure_after_r2SCAN": {"cell_angstrom": [10.5, 10.5, 30.0], "elements": "O O Si O Si Si Si O O O O Si O O O O O O O Si O Si O Si O Si Si O O Si O Si O O O O O Si O O Si O Si Si O O Si O O O O Si Si O O O Si O Si O O O O O O O O Si O Si Si O Hf O O Hf O Hf O O Hf O Hf O O O O O Hf Hf O O Hf O O O O Hf O O Hf O O O O O O O Hf Hf O O O O Hf O Hf O Hf Hf O O Hf Hf Hf O O Hf O O Hf O Hf O O O O Hf O Hf O O O O Ca O Nb O O O Nb O Nb Nb O O O Nb O O O O O O O O Nb Ca O", "tags": "0111000110110110100101010110110110111100010001011111101100011000100111012211111112222121122112112121121111221221212222211222112122222111221121211111111111111111111111111", "positions_angstrom": [[1.367, 3.552, 9.167], [1.52, 5.996, 12.862], [6.749, 5.065, 9.694], [1.001, 1.328, 10.362], [2.68, 0.043, 7.372], [1.785, 3.06, 7.67], [7.221, 2.867, 6.055], [0.947, -0.039, 14.216], [8.841, 7.971, 10.54], [1.906, 1.447, 7.603], [6.117, 9.061, 14.213], [4.618, 8.394, 13.919], [5.672, 4.278, 8.758], [10.353, 10.278, 16.527], [6.98, 6.53, 15.71], [3.459, 10.0, 8.718], [7.264, 6.444, 18.598], [0.466, 3.497, 6.745], [2.461, 7.602, 8.697], [2.139, 10.375, 13.114], [6.526, 1.433, 5.654], [4.635, 6.702, 11.355], [8.234, 2.994, 7.408], [8.156, 9.397, 10.535], [9.153, 5.465, 6.678], [6.599, 2.637, 13.944], [7.607, 9.029, 13.462], [6.089, 9.77, 6.888], [9.303, 0.058, 10.832], [0.776, 0.679, 17.639], [8.081, 5.749, 8.996], [0.39, 10.362, 10.624], [9.692, 3.154, 10.928], [5.876, 3.805, 6.268], [9.702, 1.852, 15.037], [5.97, 6.206, 10.589], [7.217, 3.884, 10.682], [0.734, 2.904, 10.508], [10.291, 7.312, 7.991], [7.688, 7.738, 7.466], [4.943, 3.433, 7.579], [8.767, 9.944, 14.238], [8.811, 6.591, 7.798], [9.366, 3.856, 6.525], [3.839, 0.305, 6.224], [3.929, 8.071, 10.793], [5.399, 0.698, 6.62], [1.606, 3.64, 11.624], [8.654, 5.032, 12.514], [7.802, 2.493, 12.839], [4.924, 7.154, 12.893], [2.437, 4.858, 12.24], [8.372, 3.613, 11.765], [5.242, 8.067, 8.678], [6.624, 4.232, 14.314], [8.445, 3.87, 20.92], [3.756, 8.474, 9.249], [8.5, 3.417, 5.136], [6.584, 8.789, 8.055], [3.456, 9.455, 13.44], [3.589, 5.464, 11.272], [1.533, 9.385, 7.075], [3.312, 3.668, 7.368], [7.314, 9.8, 9.104], [6.648, 1.734, 15.331], [0.505, 9.265, 9.468], [5.182, 1.82, 7.811], [10.021, 0.25, 14.952], [7.276, 9.521, 11.95], [3.613, 2.481, 13.649], [1.046, 8.33, 8.254], [1.328, 9.769, 11.832], [8.562, 9.362, 23.149], [5.064, 0.298, 24.676], [9.412, 4.86, 15.051], [8.525, -0.11, 19.261], [1.664, 9.14, 21.054], [5.318, 5.367, 18.698], [8.627, 9.152, 21.015], [3.389, 8.597, 19.036], [10.497, 2.424, 20.56], [10.309, 5.23, 22.868], [1.557, 4.111, 23.153], [3.312, -0.026, 22.864], [3.31, 5.222, 22.858], [7.757, 10.146, 17.094], [10.312, -0.02, 22.856], [8.883, 6.549, 20.564], [1.574, 5.197, 18.739], [6.812, 6.698, 24.25], [1.56, 0.296, 24.677], [5.391, 6.622, 20.459], [3.096, -0.044, 20.166], [1.557, 2.738, 24.627], [10.139, 8.999, 18.882], [6.901, 1.261, 18.743], [5.057, 2.74, 24.631], [8.687, 4.969, 19.147], [3.309, 2.696, 22.671], [8.562, 1.362, 20.676], [6.787, 2.564, 20.454], [8.559, 5.55, 24.683], [3.483, 5.337, 19.621], [10.462, 3.982, 19.275], [1.52, 6.674, 20.246], [1.77, 1.437, 20.761], [10.31, 7.953, 22.67], [6.811, 7.951, 22.666], [7.148, 7.606, 20.552], [10.311, 6.7, 24.255], [5.061, 5.549, 24.672], [4.649, 9.179, 21.07], [10.312, 2.704, 22.669], [10.304, 6.302, 18.215], [3.312, 6.695, 24.246], [3.311, 7.948, 22.662], [10.312, 1.446, 24.251], [6.813, -0.021, 22.859], [6.812, 1.444, 24.254], [3.306, 3.083, 20.607], [6.811, 3.972, 18.976], [8.562, 0.297, 24.677], [1.561, 9.362, 23.148], [3.311, 1.445, 24.255], [10.476, 7.92, 20.513], [5.175, 3.833, 21.029], [8.56, 7.992, 24.623], [3.496, 7.38, 20.657], [5.06, 7.99, 24.62], [8.563, 2.738, 24.625], [5.06, 4.107, 23.152], [6.812, 5.226, 22.861], [8.561, 4.114, 23.155], [1.911, 8.968, 16.607], [4.468, 1.439, 20.285], [8.827, 7.943, 16.683], [1.563, 7.99, 24.621], [5.062, 9.361, 23.148], [4.57, 1.572, 17.538], [6.88, 8.044, 17.222], [1.563, 5.549, 24.678], [5.066, 6.991, 17.579], [6.806, 2.7, 22.674], [2.43, 3.198, 18.745], [2.302, 5.923, 15.076], [3.203, 4.068, 13.478], [7.867, 5.677, 14.39], [10.186, 1.151, 18.777], [8.186, 7.482, 13.493], [3.972, 7.693, 15.226], [0.119, 7.82, 16.946], [2.72, 1.38, 12.855], [10.205, 3.417, 16.119], [3.235, 2.739, 17.059], [2.166, 0.31, 18.355], [4.275, 4.269, 17.178], [1.298, 4.408, 16.571], [6.255, 0.728, 16.959], [6.989, 8.926, 19.105], [5.17, 2.293, 13.249], [3.36, 2.256, 15.213], [5.258, 9.549, 16.878], [1.158, 1.993, 16.746], [0.445, 7.167, 15.328], [2.353, 6.666, 17.395], [8.947, 3.626, 17.348], [3.475, 8.235, 17.131], [9.982, 6.87, 12.047], [1.528, 3.957, 21.119]]}, "run_times": ["melt and quench of 2 cells with the learned potential PET-MAD, 64 runs (169 atoms): 3,051 to 6,367 s each on 4 vCPUs (AMD EPYC).", "r²SCAN relaxation, 128 runs (169 atoms): 98 to 828 s each on 16 vCPUs (AMD EPYC, Intel Xeon).", "HSE06 single point, 3 runs (169 atoms): 492 to 898 s each on 16 vCPUs (AMD EPYC, Intel Xeon)."]}